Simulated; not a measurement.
{"formula": "ZnTiO3", "space_group": "R-3", "property": "phonon-limited carrier mobility", "of": {"carriers": "holes"}, "method": {"name": "Iterated Boltzmann equation with all phonons and electron–phonon matrix elements in PBEsol at the structure given, dipoles and quadrupoles included, on bands that our own script fitted to HSE06's, without spin–orbit coupling", "program": "ABINIT 10.8.3, and our DFT code for HSE06's bands", "known_error": "It leaves out defects, dopants, polarons and two-phonon scattering, and in our tests ten mobilities of crystals without oxygen came out 0.7 to 3.2 times those measured, and those of KTaO₃'s and anatase's electrons, which lie in bands of d states, five and eight times."}, "notes": ["The conductivity mass is the harmonic mean over three axes.", "Values without an axis are means over directions.", "The remaining notes are on the crystal's structure and ground state.", "In a wide-gap oxide of Ti, V, Nb, Ta, Mo or W, the gap in r²SCAN is typically 0 to 15% below the measured edge of absorption, by our tests."], "caution": "Some of these results are doubtful; see the notes after them.", "values": {"drift_mobility_300K_cm2_per_V_s": 12, "drift_mobility_by_axis_300K_cm2_per_V_s": {"a": 12, "c": 12}, "weighted_mobility_300K_cm2_per_V_s": 170, "diffusion_coefficient_300K_cm2_per_s": 0.31, "momentum_relaxation_time_300K_fs": 11, "acoustic_branches_share_of_resistance_to_nearest_5_percent": null, "conductivity_mass_300K_in_electron_masses": 1.7, "conductivity_mass_by_axis_300K_in_electron_masses": {"a": 1.7, "c": 1.6}, "density_of_states_mass_of_all_valleys_300K_in_electron_masses": 5.8, "effective_density_of_states_300K_1e19_per_cm3": 35, "modelled_seebeck_coefficient_at_1e18_per_cm3_300K_microvolt_per_K": 670, "modelled_highest_power_factor_300K_microwatt_per_cm_K2": 18, "electronic_permittivity": 4.9, "static_permittivity": 25.9, "highest_phonon_energy_meV": 98}, "structure": {"cell": {"a": 5.071, "c": 13.872}, "sites": [["Zn", "6c", 0, 0, 0.1393], ["Ti", "6c", 0, 0, 0.3541], ["O", "18f", 0.0164, 0.3702, 0.9209]], "relaxed_in": "r²SCAN", "starting_structure": "a calculated one from the Materials Project"}, "ground_state": {"method": "r²SCAN", "program": "our DFT code", "energy_above_hull_meV_per_atom": 9, "magnetic_order": "none"}, "notes_on_the_results": {"notes": ["Along at least one direction, the mobility isn't converged.", "The power factor isn't converged with the carriers' mesh of wavevectors.", "Of the holes, 84% lie in six valleys near k = (0.5, −0.42, 0.23) in the cell's reciprocal vectors and 16% in six valleys near k = (0.12, 0.08, 0.35) in the cell's reciprocal vectors (58 meV further from the gap). HSE06 can misplace one valley against another by 0.1 eV, which could change the mobility severalfold. The valleys' places and number are PBEsol's.", "The acoustic phonons (the three lowest branches) cause less than about 3% of the resistance, as found by a run with them alone.", "The permittivities are PBEsol's, with its gap widened by 1.66 eV, as much as HSE06 widens it between PBEsol's edges. 1/ε∞ − 1/ε₀, together with the polar phonons' energy, sets how strongly those of long wavelength scatter. At shorter wavelengths the scattering keeps more of PBEsol's own screening.", "The Seebeck coefficient and the power factor are from a model with these carriers alone, in which the conductivity is a power of the energy, fitted to the Boltzmann equation's solution. The power factor is the highest within the doping that the model covers, at about 4 × 10²⁰ per cm³. The model leaves out scattering by dopants, screening by their carriers, and phonon drag. In our tests on 19 samples of seven crystals, within the doping that it covers, it gave 0.3 to 1.4 times the measured Seebeck coefficients, and typically 0.8 times. It gave 1.2 to 6 times four measured power factors. Whether a crystal with so wide a gap can be doped that far isn't calculated. With a third as many wavevectors the power factor is 42% higher, so it isn't converged and is probably too high.", "With PBEsol's own bands (conductivity mass 1.7 mₑ) and electronic permittivity (5.8), the mobility would be about the same. With a third as many wavevectors for the carriers, the mobility is 12% higher, so a finer mesh would probably lower it further. That is for the mean. The coarser mesh gives 13 in the basal plane and 15 along c, so the mobility isn't converged along c. That coarser mesh, or one like it, gave the acoustic phonons' share and the values on PBEsol's own bands, which may be far off, so the share isn't among the values.", "So large a static permittivity rests on soft harmonic phonons, in a functional that didn't relax the structure, and may be far off. Seven such crystals got 0.5 to 4.7 times their measured values, and typically 1.2 times.", "The power factor's model takes all the valleys as one band. Where some lie a little further from the gap, as here, that can leave it too low, by as much as half.", "The remaining notes are on the crystal's structure and ground state.", "Only estimates put some other structures of this formula higher, so one may still be lower. They rest partly on a stored DFT result in our DFT code's r²SCAN, and partly on structures that a learned potential relaxed, and DFT didn't."]}, "run_times": {"this_property": ["ABINIT, PBEsol search for band valleys with its ground state (10 atoms): 17 min on 32 vCPUs (AMD EPYC).", "ABINIT, PBEsol DFPT electron–phonon coupling with its ground state and iterative Boltzmann mobilities (10 atoms, 3×3×3 q-mesh, k-meshes up to 16×16×16 near the band edge): 5.0 h on 60 vCPUs (AMD EPYC)."]}}